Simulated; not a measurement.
{"series": "Adatoms at a close-packed step of Cu(100)", "what_changes": "the adatom", "about": "These values are gathered from the members' own records, and the series may have further members that aren't given here. A pair of members is compared in the methods that have both. The methods disagree on it if two put it in opposite orders, each by more than any stated margin, and it's otherwise too close to tell if one is within that margin. Signs are counted likewise. A percentage is null where the mean size is within the margin. Agreement between methods doesn't show that they're right.", "quantities": [{"quantity": "barrier for hopping along the step's foot, in eV", "methods_and_checks": ["Plane-wave PAW in the DFT code. Sites and paths were searched on a learned potential that was corrected to each member's first method, and were converged in every semilocal one, while any hybrid's values are single points. The steps lie only four to six rows apart, and wider terraces weren't tried. That, the slab's thinness and its k-mesh can each move a small value by a large part of itself. A barrier for hopping is the highest saddle on the lowest route that was found from the adatom's lowest site to a copy of it, less that site's energy. Against 5 measured barriers along steps, r²SCAN+rVV10's median error is 35% (0.27 eV), and against 10 measured Ehrlich–Schwoebel barriers it is 0.15 eV (120% of their mean size), with 0.68 eV the worst. PBEsol's are 39% and 136%, and RPBE's 30% and 98%. Always guessing the median measured value would err by 18% and 0.05 eV (44%), so both miss our marks. It was noticed afterwards that one measured descent probably counts from a trap at the step's brink. Counted so, r²SCAN+rVV10's median error falls to 0.10 eV (85%), which still misses. Real steps have kinks, at which descent can be easier."], "members": [{"member": "Mg", "r²SCAN+rVV10": 0.205, "PBEsol": 0.199, "RPBE": 0.183}, {"member": "Al", "r²SCAN+rVV10": 0.356, "PBEsol": 0.345, "RPBE": 0.314}, {"member": "Ti", "r²SCAN+rVV10": 0.242, "PBEsol": 0.314, "RPBE": 0.254}, {"member": "Cr", "r²SCAN+rVV10": 0.246, "PBEsol": 0.282, "RPBE": 0.233}, {"member": "Mn", "r²SCAN+rVV10": 0.288, "PBEsol": 0.328, "RPBE": 0.277}, {"member": "Fe", "r²SCAN+rVV10": 0.316, "PBEsol": 0.401, "RPBE": 0.302}, {"member": "Co", "r²SCAN+rVV10": 0.385, "PBEsol": 0.45, "RPBE": 0.349}, {"member": "Ni", "r²SCAN+rVV10": 0.422, "PBEsol": 0.491, "RPBE": 0.422}, {"member": "Cu", "r²SCAN+rVV10": 0.391, "PBEsol": 0.389, "RPBE": 0.313}, {"member": "Zn", "r²SCAN+rVV10": 0.309, "PBEsol": 0.303, "RPBE": 0.226}, {"member": "Zr", "note": "Its own record lists a doubt, and the adatom is only metastable on the surface.", "r²SCAN+rVV10": 0.288, "PBEsol": 0.299, "RPBE": 0.277}, {"member": "Nb", "note": "Its own record lists a doubt, and the adatom is only metastable on the surface.", "r²SCAN+rVV10": 0.306, "PBEsol": 0.364, "RPBE": 0.303}, {"member": "Mo", "note": "Its own record lists a doubt, and the adatom is only metastable on the surface.", "r²SCAN+rVV10": 0.282, "PBEsol": 0.361, "RPBE": 0.283}, {"member": "Ru", "note": "Its own record lists a doubt, and the adatom is only metastable on the surface.", "r²SCAN+rVV10": 0.415, "PBEsol": 0.48, "RPBE": 0.396}, {"member": "Rh", "note": "Its own record lists a doubt, and the adatom is only metastable on the surface.", "r²SCAN+rVV10": 0.491, "PBEsol": 0.49, "RPBE": 0.43}, {"member": "Pd", "r²SCAN+rVV10": 0.389, "PBEsol": 0.396, "RPBE": 0.324}, {"member": "Ag", "r²SCAN+rVV10": 0.256, "PBEsol": 0.264, "RPBE": 0.19}, {"member": "In", "r²SCAN+rVV10": 0.179, "PBEsol": 0.179, "RPBE": 0.12}, {"member": "Sn", "r²SCAN+rVV10": 0.229, "PBEsol": 0.225, "RPBE": 0.191}, {"member": "Sb", "r²SCAN+rVV10": 0.305, "PBEsol": 0.302, "RPBE": 0.268}, {"member": "Hf", "note": "Its own record lists a doubt, and the adatom is only metastable on the surface.", "r²SCAN+rVV10": 0.347, "PBEsol": 0.351, "RPBE": 0.327}, {"member": "Ta", "note": "Its own record lists a doubt, and the adatom is only metastable on the surface.", "r²SCAN+rVV10": 0.386, "PBEsol": 0.447, "RPBE": 0.387}, {"member": "W", "note": "Its own record lists a doubt, and the adatom is only metastable on the surface.", "r²SCAN+rVV10": 0.416, "PBEsol": 0.482, "RPBE": 0.405}, {"member": "Ir", "note": "Its own record lists a doubt, and the adatom is only metastable on the surface.", "r²SCAN+rVV10": 0.605, "PBEsol": 0.599, "RPBE": 0.542}, {"member": "Pt", "r²SCAN+rVV10": 0.513, "PBEsol": 0.513, "RPBE": 0.439}, {"member": "Au", "r²SCAN+rVV10": 0.33, "PBEsol": 0.337, "RPBE": 0.248}, {"member": "Bi", "r²SCAN+rVV10": 0.242, "PBEsol": 0.238, "RPBE": 0.208}], "agreement": {"margin": 0.02, "all methods": {"on_each_member's_sign": {"agree": 27, "disagree": 0}, "on_each_pair's_order": {"agree": 270, "disagree": 11, "too_close_to_tell": 70}}, "PBEsol against r²SCAN+rVV10": {"on_each_member's_sign": {"agree": 27, "disagree": 0}, "on_each_pair's_order": {"agree": 289, "disagree": 7, "too_close_to_tell": 55}, "mean_difference": 0.0256, "mean_absolute_difference_as_percent_of_the_mean_size": 8.5, "mean_absolute_difference_in_changes_between_members_as_percent_of_their_mean_size": 33.2}, "RPBE against r²SCAN+rVV10": {"on_each_member's_sign": {"agree": 27, "disagree": 0}, "on_each_pair's_order": {"agree": 284, "disagree": 8, "too_close_to_tell": 59}, "mean_difference": -0.0344, "mean_absolute_difference_as_percent_of_the_mean_size": 10.5, "mean_absolute_difference_in_changes_between_members_as_percent_of_their_mean_size": 30.4}}}, {"quantity": "Ehrlich–Schwoebel barrier, by a hop, in eV", "methods_and_checks": ["Plane-wave PAW in the DFT code. Sites and paths were searched on a learned potential that was corrected to each member's first method, and were converged in every semilocal one, while any hybrid's values are single points. The steps lie only four to six rows apart, and wider terraces weren't tried. That, the slab's thinness and its k-mesh can each move a small value by a large part of itself. An Ehrlich–Schwoebel barrier is the descent's saddle less that of the terrace's hop. Against 5 measured barriers along steps, r²SCAN+rVV10's median error is 35% (0.27 eV), and against 10 measured Ehrlich–Schwoebel barriers it is 0.15 eV (120% of their mean size), with 0.68 eV the worst. PBEsol's are 39% and 136%, and RPBE's 30% and 98%. Always guessing the median measured value would err by 18% and 0.05 eV (44%), so both miss our marks. It was noticed afterwards that one measured descent probably counts from a trap at the step's brink. Counted so, r²SCAN+rVV10's median error falls to 0.10 eV (85%), which still misses. Real steps have kinks, at which descent can be easier."], "members": [{"member": "Mg", "r²SCAN+rVV10": 0.389, "PBEsol": 0.382, "RPBE": 0.282}, {"member": "Al", "r²SCAN+rVV10": 0.293, "PBEsol": 0.297, "RPBE": 0.231}, {"member": "Ti", "r²SCAN+rVV10": 0.68, "PBEsol": 0.773, "RPBE": 0.605}, {"member": "Cr", "r²SCAN+rVV10": 0.411, "PBEsol": 0.439, "RPBE": 0.327}, {"member": "Mn", "r²SCAN+rVV10": 0.4, "PBEsol": 0.446, "RPBE": 0.326}, {"member": "Fe", "r²SCAN+rVV10": 0.508, "PBEsol": 0.525, "RPBE": 0.375}, {"member": "Co", "r²SCAN+rVV10": 0.454, "PBEsol": 0.479, "RPBE": 0.331}, {"member": "Ni", "r²SCAN+rVV10": 0.358, "PBEsol": 0.474, "RPBE": 0.331}, {"member": "Cu", "r²SCAN+rVV10": 0.343, "PBEsol": 0.324, "RPBE": 0.222}, {"member": "Zn", "r²SCAN+rVV10": 0.184, "PBEsol": 0.173, "RPBE": 0.079}, {"member": "Zr", "note": "Its own record lists a doubt, and the adatom is only metastable on the surface.", "r²SCAN+rVV10": 0.928, "PBEsol": 1.127}, {"member": "Nb", "note": "Its own record lists a doubt, and the adatom is only metastable on the surface.", "r²SCAN+rVV10": 0.715, "PBEsol": 0.844, "RPBE": 0.634}, {"member": "Mo", "note": "Its own record lists a doubt, and the adatom is only metastable on the surface.", "r²SCAN+rVV10": 0.456, "PBEsol": 0.553, "RPBE": 0.377}, {"member": "Ru", "note": "Its own record lists a doubt, and the adatom is only metastable on the surface.", "r²SCAN+rVV10": 0.623, "PBEsol": 0.688, "RPBE": 0.485}, {"member": "Rh", "note": "Its own record lists a doubt, and the adatom is only metastable on the surface.", "r²SCAN+rVV10": 0.553, "PBEsol": 0.69, "RPBE": 0.486}, {"member": "Pd", "r²SCAN+rVV10": 0.479, "PBEsol": 0.471, "RPBE": 0.324}, {"member": "Ag", "r²SCAN+rVV10": 0.339, "PBEsol": 0.314, "RPBE": 0.205}, {"member": "In", "r²SCAN+rVV10": 0.231, "PBEsol": 0.223, "RPBE": 0.157}, {"member": "Sn", "r²SCAN+rVV10": 0.426, "PBEsol": 0.418, "RPBE": 0.333}, {"member": "Sb", "r²SCAN+rVV10": 0.474, "PBEsol": 0.468, "RPBE": 0.359}, {"member": "Hf", "note": "Its own record lists a doubt, and the adatom is only metastable on the surface.", "r²SCAN+rVV10": 1.019, "PBEsol": 1.05}, {"member": "Ir", "note": "Its own record lists a doubt, and the adatom is only metastable on the surface.", "r²SCAN+rVV10": 0.636, "PBEsol": 0.831, "RPBE": 0.551}, {"member": "Pt", "r²SCAN+rVV10": 0.563, "PBEsol": 0.544, "RPBE": 0.389}, {"member": "Au", "r²SCAN+rVV10": 0.266, "PBEsol": 0.245, "RPBE": 0.126}, {"member": "Bi", "r²SCAN+rVV10": 0.488, "PBEsol": 0.482, "RPBE": 0.37}], "agreement": {"margin": 0.02, "all methods": {"on_each_member's_sign": {"agree": 25, "disagree": 0}, "on_each_pair's_order": {"agree": 254, "disagree": 12, "too_close_to_tell": 34}}, "PBEsol against r²SCAN+rVV10": {"on_each_member's_sign": {"agree": 25, "disagree": 0}, "on_each_pair's_order": {"agree": 264, "disagree": 10, "too_close_to_tell": 26}, "mean_difference": 0.0418, "mean_absolute_difference_as_percent_of_the_mean_size": 10.8, "mean_absolute_difference_in_changes_between_members_as_percent_of_their_mean_size": 33.8}, "RPBE against r²SCAN+rVV10": {"on_each_member's_sign": {"agree": 23, "disagree": 0}, "on_each_pair's_order": {"agree": 213, "disagree": 4, "too_close_to_tell": 36}, "mean_difference": -0.103, "mean_absolute_difference_as_percent_of_the_mean_size": 23.0, "mean_absolute_difference_in_changes_between_members_as_percent_of_their_mean_size": 24.4}}}, {"quantity": "Ehrlich–Schwoebel barrier, by exchange, in eV", "methods_and_checks": ["Plane-wave PAW in the DFT code. Sites and paths were searched on a learned potential that was corrected to each member's first method, and were converged in every semilocal one, while any hybrid's values are single points. The steps lie only four to six rows apart, and wider terraces weren't tried. That, the slab's thinness and its k-mesh can each move a small value by a large part of itself. An Ehrlich–Schwoebel barrier is the descent's saddle less that of the terrace's hop. Against 5 measured barriers along steps, r²SCAN+rVV10's median error is 35% (0.27 eV), and against 10 measured Ehrlich–Schwoebel barriers it is 0.15 eV (120% of their mean size), with 0.68 eV the worst. PBEsol's are 39% and 136%, and RPBE's 30% and 98%. Always guessing the median measured value would err by 18% and 0.05 eV (44%), so both miss our marks. It was noticed afterwards that one measured descent probably counts from a trap at the step's brink. Counted so, r²SCAN+rVV10's median error falls to 0.10 eV (85%), which still misses. Real steps have kinks, at which descent can be easier."], "members": [{"member": "Mg", "r²SCAN+rVV10": 0.481, "PBEsol": 0.479, "RPBE": 0.334}, {"member": "Al", "r²SCAN+rVV10": -0.067, "PBEsol": -0.063, "RPBE": -0.145}, {"member": "Ti", "r²SCAN+rVV10": 0.209, "PBEsol": -0.027, "RPBE": -0.033}, {"member": "Cr", "r²SCAN+rVV10": 0.344, "PBEsol": 0.219, "RPBE": 0.19}, {"member": "Mn", "r²SCAN+rVV10": 0.259, "PBEsol": 0.131, "RPBE": 0.105}, {"member": "Fe", "r²SCAN+rVV10": 0.081, "PBEsol": -0.115, "RPBE": -0.048}, {"member": "Co", "r²SCAN+rVV10": 0.037, "PBEsol": -0.195, "RPBE": -0.057}, {"member": "Ni", "r²SCAN+rVV10": -0.078, "PBEsol": -0.299, "RPBE": -0.248}, {"member": "Cu", "r²SCAN+rVV10": 0.052, "PBEsol": 0.054, "RPBE": 0.09}, {"member": "Zn", "r²SCAN+rVV10": 0.276, "PBEsol": 0.294, "RPBE": 0.335}, {"member": "Zr", "note": "Its own record lists a doubt, and the adatom is only metastable on the surface.", "r²SCAN+rVV10": 0.032, "PBEsol": -0.059}, {"member": "Nb", "note": "Its own record lists a doubt, and the adatom is only metastable on the surface.", "r²SCAN+rVV10": -0.041, "PBEsol": -0.223, "RPBE": -0.17}, {"member": "Mo", "note": "Its own record lists a doubt, and the adatom is only metastable on the surface.", "r²SCAN+rVV10": 0.169, "PBEsol": -0.115, "RPBE": -0.003}, {"member": "Ru", "note": "Its own record lists a doubt, and the adatom is only metastable on the surface.", "r²SCAN+rVV10": -0.227, "PBEsol": -0.499, "RPBE": -0.394}, {"member": "Rh", "note": "Its own record lists a doubt, and the adatom is only metastable on the surface.", "r²SCAN+rVV10": -0.409, "PBEsol": -0.471, "RPBE": -0.415}, {"member": "Pd", "r²SCAN+rVV10": -0.092, "PBEsol": -0.112, "RPBE": -0.054}, {"member": "Ag", "r²SCAN+rVV10": 0.382, "PBEsol": 0.372, "RPBE": 0.403}, {"member": "In", "r²SCAN+rVV10": 0.352, "PBEsol": 0.357, "RPBE": 0.342}, {"member": "Sn", "r²SCAN+rVV10": -0.008, "PBEsol": -0.001, "RPBE": -0.057}, {"member": "Sb", "r²SCAN+rVV10": -0.13, "PBEsol": -0.131, "RPBE": -0.164}, {"member": "Hf", "note": "Its own record lists a doubt, and the adatom is only metastable on the surface.", "r²SCAN+rVV10": -0.091, "PBEsol": -0.115}, {"member": "Ir", "note": "Its own record lists a doubt, and the adatom is only metastable on the surface.", "r²SCAN+rVV10": -0.685, "PBEsol": -0.751, "RPBE": -0.681}, {"member": "Pt", "r²SCAN+rVV10": -0.447, "PBEsol": -0.45, "RPBE": -0.373}, {"member": "Au", "r²SCAN+rVV10": 0.166, "PBEsol": 0.157, "RPBE": 0.254}, {"member": "Bi", "r²SCAN+rVV10": 0.009, "PBEsol": 0.007, "RPBE": -0.05}], "agreement": {"margin": 0.02, "all methods": {"on_each_member's_sign": {"agree": 18, "disagree": 5, "too_close_to_tell": 2}, "on_each_pair's_order": {"agree": 233, "disagree": 36, "too_close_to_tell": 31}}, "PBEsol against r²SCAN+rVV10": {"on_each_member's_sign": {"agree": 18, "disagree": 5, "too_close_to_tell": 2}, "on_each_pair's_order": {"agree": 246, "disagree": 32, "too_close_to_tell": 22}, "mean_difference": -0.0852, "mean_absolute_difference_as_percent_of_the_mean_size": 43.0, "mean_absolute_difference_in_changes_between_members_as_percent_of_their_mean_size": 36.9}, "RPBE against r²SCAN+rVV10": {"on_each_member's_sign": {"agree": 17, "disagree": 3, "too_close_to_tell": 3}, "on_each_pair's_order": {"agree": 214, "disagree": 15, "too_close_to_tell": 24}, "mean_difference": -0.064, "mean_absolute_difference_as_percent_of_the_mean_size": 42.3, "mean_absolute_difference_in_changes_between_members_as_percent_of_their_mean_size": 34.2}}}, {"quantity": "energy at the step's foot, from the terrace, in eV", "methods_and_checks": ["Plane-wave PAW in the DFT code. Sites and paths were searched on a learned potential that was corrected to each member's first method, and were converged in every semilocal one, while any hybrid's values are single points. The steps lie only four to six rows apart, and wider terraces weren't tried. That, the slab's thinness and its k-mesh can each move a small value by a large part of itself. It is negative where the step's foot binds the adatom more strongly than the terrace does. It wasn't checked against measurements."], "members": [{"member": "Mg", "r²SCAN+rVV10": -0.48, "PBEsol": -0.469, "RPBE": -0.398}, {"member": "Al", "r²SCAN+rVV10": -0.506, "PBEsol": -0.498, "RPBE": -0.413}, {"member": "Ti", "r²SCAN+rVV10": -0.663, "PBEsol": -0.702, "RPBE": -0.589}, {"member": "Cr", "r²SCAN+rVV10": -0.538, "PBEsol": -0.556, "RPBE": -0.434}, {"member": "Mn", "r²SCAN+rVV10": -0.525, "PBEsol": -0.536, "RPBE": -0.43}, {"member": "Fe", "r²SCAN+rVV10": -0.517, "PBEsol": -0.531, "RPBE": -0.418}, {"member": "Co", "r²SCAN+rVV10": -0.521, "PBEsol": -0.525, "RPBE": -0.41}, {"member": "Ni", "r²SCAN+rVV10": -0.506, "PBEsol": -0.531, "RPBE": -0.4}, {"member": "Cu", "r²SCAN+rVV10": -0.466, "PBEsol": -0.446, "RPBE": -0.321}, {"member": "Zn", "r²SCAN+rVV10": -0.391, "PBEsol": -0.373, "RPBE": -0.266}, {"member": "Zr", "note": "Its own record lists a doubt, and the adatom is only metastable on the surface.", "r²SCAN+rVV10": -0.883, "PBEsol": -0.903, "RPBE": -0.787}, {"member": "Nb", "note": "Its own record lists a doubt, and the adatom is only metastable on the surface.", "r²SCAN+rVV10": -0.772, "PBEsol": -0.828, "RPBE": -0.654}, {"member": "Mo", "note": "Its own record lists a doubt, and the adatom is only metastable on the surface.", "r²SCAN+rVV10": -0.639, "PBEsol": -0.726, "RPBE": -0.53}, {"member": "Ru", "note": "Its own record lists a doubt, and the adatom is only metastable on the surface.", "r²SCAN+rVV10": -0.606, "PBEsol": -0.651, "RPBE": -0.482}, {"member": "Rh", "note": "Its own record lists a doubt, and the adatom is only metastable on the surface.", "r²SCAN+rVV10": -0.613, "PBEsol": -0.606, "RPBE": -0.445}, {"member": "Pd", "r²SCAN+rVV10": -0.512, "PBEsol": -0.504, "RPBE": -0.345}, {"member": "Ag", "r²SCAN+rVV10": -0.407, "PBEsol": -0.391, "RPBE": -0.249}, {"member": "In", "r²SCAN+rVV10": -0.402, "PBEsol": -0.387, "RPBE": -0.265}, {"member": "Sn", "r²SCAN+rVV10": -0.44, "PBEsol": -0.429, "RPBE": -0.32}, {"member": "Sb", "r²SCAN+rVV10": -0.348, "PBEsol": -0.347, "RPBE": -0.227}, {"member": "Hf", "note": "Its own record lists a doubt, and the adatom is only metastable on the surface.", "r²SCAN+rVV10": -0.905, "PBEsol": -0.852, "RPBE": -0.742}, {"member": "Ta", "note": "Its own record lists a doubt, and the adatom is only metastable on the surface.", "r²SCAN+rVV10": -0.848}, {"member": "W", "note": "Its own record lists a doubt, and the adatom is only metastable on the surface.", "r²SCAN+rVV10": -0.766, "PBEsol": -0.815, "RPBE": -0.625}, {"member": "Ir", "note": "Its own record lists a doubt, and the adatom is only metastable on the surface.", "r²SCAN+rVV10": -0.68, "PBEsol": -0.665, "RPBE": -0.482}, {"member": "Pt", "r²SCAN+rVV10": -0.561, "PBEsol": -0.549, "RPBE": -0.367}, {"member": "Au", "r²SCAN+rVV10": -0.365, "PBEsol": -0.361, "RPBE": -0.198}, {"member": "Bi", "r²SCAN+rVV10": -0.369, "PBEsol": -0.37, "RPBE": -0.251}], "agreement": {"margin": 0.02, "all methods": {"on_each_member's_sign": {"agree": 26, "disagree": 0}, "on_each_pair's_order": {"agree": 275, "disagree": 11, "too_close_to_tell": 39}}, "PBEsol against r²SCAN+rVV10": {"on_each_member's_sign": {"agree": 26, "disagree": 0}, "on_each_pair's_order": {"agree": 287, "disagree": 3, "too_close_to_tell": 35}, "mean_difference": -0.00654, "mean_absolute_difference_as_percent_of_the_mean_size": 3.9, "mean_absolute_difference_in_changes_between_members_as_percent_of_their_mean_size": 18.8}, "RPBE against r²SCAN+rVV10": {"on_each_member's_sign": {"agree": 26, "disagree": 0}, "on_each_pair's_order": {"agree": 277, "disagree": 10, "too_close_to_tell": 38}, "mean_difference": 0.128, "mean_absolute_difference_as_percent_of_the_mean_size": 23.2, "mean_absolute_difference_in_changes_between_members_as_percent_of_their_mean_size": 22.2}}}, {"quantity": "adsorption energy at the step's foot, in eV", "methods_and_checks": ["Plane-wave PAW in the DFT code. Sites and paths were searched on a learned potential that was corrected to each member's first method, and were converged in every semilocal one, while any hybrid's values are single points. The steps lie only four to six rows apart, and wider terraces weren't tried. That, the slab's thinness and its k-mesh can each move a small value by a large part of itself. An adsorption energy is from the clean slab and the free atom, and is negative where the atom binds. Against 26 measured adsorption energies of metal atoms, nearly all on metals, r²SCAN+rVV10's median error is 26% (0.53 eV; always guessing the measured median gives 15%), and it binds too strongly in 21. That misses our mark of 10%."], "members": [{"member": "Mg", "r²SCAN+rVV10": -2.531, "PBEsol": -2.449, "RPBE": -1.76}, {"member": "Al", "r²SCAN+rVV10": -4.234, "PBEsol": -4.293, "RPBE": -3.413}, {"member": "Ti", "r²SCAN+rVV10": -4.117, "PBEsol": -4.842, "RPBE": -3.686}, {"member": "Cr", "r²SCAN+rVV10": -2.983, "PBEsol": -3.227, "RPBE": -2.407}, {"member": "Mn", "r²SCAN+rVV10": -3.342, "PBEsol": -3.591, "RPBE": -2.601}, {"member": "Fe", "r²SCAN+rVV10": -3.703, "PBEsol": -4.104, "RPBE": -2.934}, {"member": "Co", "r²SCAN+rVV10": -3.929, "PBEsol": -4.226, "RPBE": -3.034}, {"member": "Ni", "r²SCAN+rVV10": -3.916, "PBEsol": -4.596, "RPBE": -3.349}, {"member": "Cu", "r²SCAN+rVV10": -3.867, "PBEsol": -3.801, "RPBE": -2.821}, {"member": "Zn", "r²SCAN+rVV10": -2.105, "PBEsol": -1.998, "RPBE": -1.112}, {"member": "Zr", "note": "Its own record lists a doubt, and the adatom is only metastable on the surface.", "r²SCAN+rVV10": -5.216, "PBEsol": -6.034, "RPBE": -4.633}, {"member": "Nb", "note": "Its own record lists a doubt, and the adatom is only metastable on the surface.", "r²SCAN+rVV10": -4.5, "PBEsol": -5.241, "RPBE": -3.916}, {"member": "Mo", "note": "Its own record lists a doubt, and the adatom is only metastable on the surface.", "r²SCAN+rVV10": -3.304, "PBEsol": -3.888, "RPBE": -2.718}, {"member": "Ru", "note": "Its own record lists a doubt, and the adatom is only metastable on the surface.", "r²SCAN+rVV10": -4.467, "PBEsol": -5.169, "RPBE": -3.675}, {"member": "Rh", "note": "Its own record lists a doubt, and the adatom is only metastable on the surface.", "r²SCAN+rVV10": -4.712, "PBEsol": -5.474, "RPBE": -4.007}, {"member": "Pd", "r²SCAN+rVV10": -4.473, "PBEsol": -4.405, "RPBE": -3.207}, {"member": "Ag", "r²SCAN+rVV10": -3.237, "PBEsol": -3.153, "RPBE": -2.156}, {"member": "In", "r²SCAN+rVV10": -3.471, "PBEsol": -3.467, "RPBE": -2.507}, {"member": "Sn", "r²SCAN+rVV10": -4.424, "PBEsol": -4.523, "RPBE": -3.453}, {"member": "Sb", "r²SCAN+rVV10": -4.225, "PBEsol": -4.423, "RPBE": -3.304}, {"member": "Hf", "note": "Its own record lists a doubt, and the adatom is only metastable on the surface.", "r²SCAN+rVV10": -5.648, "PBEsol": -6.107, "RPBE": -4.677}, {"member": "Ta", "note": "Its own record lists a doubt, and the adatom is only metastable on the surface.", "r²SCAN+rVV10": -5.435, "PBEsol": -6.133, "RPBE": -4.555}, {"member": "W", "note": "Its own record lists a doubt, and the adatom is only metastable on the surface.", "r²SCAN+rVV10": -4.313, "PBEsol": -5.001, "RPBE": -3.65}, {"member": "Ir", "note": "Its own record lists a doubt, and the adatom is only metastable on the surface.", "r²SCAN+rVV10": -5.709, "PBEsol": -6.417, "RPBE": -4.814}, {"member": "Pt", "r²SCAN+rVV10": -5.952, "PBEsol": -6.127, "RPBE": -4.764}, {"member": "Au", "r²SCAN+rVV10": -4.151, "PBEsol": -4.022, "RPBE": -2.897}, {"member": "Bi", "r²SCAN+rVV10": -3.806, "PBEsol": -4.086, "RPBE": -2.983}], "agreement": {"margin": 0.02, "all methods": {"on_each_member's_sign": {"agree": 27, "disagree": 0}, "on_each_pair's_order": {"agree": 315, "disagree": 30, "too_close_to_tell": 6}}, "PBEsol against r²SCAN+rVV10": {"on_each_member's_sign": {"agree": 27, "disagree": 0}, "on_each_pair's_order": {"agree": 319, "disagree": 25, "too_close_to_tell": 7}, "mean_difference": -0.334, "mean_absolute_difference_as_percent_of_the_mean_size": 9.0, "mean_absolute_difference_in_changes_between_members_as_percent_of_their_mean_size": 36.1}, "RPBE against r²SCAN+rVV10": {"on_each_member's_sign": {"agree": 27, "disagree": 0}, "on_each_pair's_order": {"agree": 322, "disagree": 25, "too_close_to_tell": 4}, "mean_difference": 0.842, "mean_absolute_difference_as_percent_of_the_mean_size": 20.3, "mean_absolute_difference_in_changes_between_members_as_percent_of_their_mean_size": 23.7}}}]}